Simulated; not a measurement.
{"formula": "KLu(C2O4)2·4H2O", "space_group": "I4_1/a", "property": "relaxed structure and formation energy", "method": {"name": "r²SCAN+rVV10", "program": "dft", "known_error": "On molecular and organic crystals with hydrogen in our tests, none with a Hubbard U, it put 14 formation energies 0.1 eV per atom below their measured enthalpies, and made volumes 5% too small, on average. Its competing phases and elements may have used any of our builds. Put on one zero, their energies agreed within 0.13 meV per atom in nine of ten, but about one magnetic run in fifty ended in another state."}, "notes": ["A learned potential took the relaxation's first steps, and DFT finished it. No distortion of lower symmetry was looked for, except any that an order of spins or orbitals brings, so the crystal may be unstable against one.", "The hull is built from a list of measured and predicted phases of these elements, in the same method. Most of those were relaxed by a learned potential and then loosely by DFT, which in a few left the potential's cell as it was.", "The formation energy leaves out zero-point energy, which matters with so much hydrogen.", "A label such as H1 counts that element's sites, in the structure's order.", "Our list of phases has no other structure of this formula, so none was compared.", "The gap in r²SCAN+rVV10 is typically 20 to 30% too narrow, by our tests."], "values": {"formation_energy_eV_per_atom": -1.52, "energy_above_hull_meV_per_atom": 31, "cohesive_energy_eV_per_atom": 4.95, "band_gap_eV": 3.93, "gap_is_direct": true, "least_direct_gap_eV": 3.93, "density_g_per_cm3": 2.79, "volume_Å3_per_atom": 10.56, "magnetic_order": "none", "dimensions_of_bonding": 3, "is_polar": false, "nearest_neighbours_Å": {"H–O": 0.97, "C–O": 1.25, "Lu–O": 2.29, "K–O": 2.74}, "neighbours": {"K": "8 O (4 at 2.74 and 4 at 2.88 Å)", "Lu": "8 O (4 at 2.29 and 4 at 2.34 Å) [LuO₈ triangular dodecahedron]", "H1 and H2": "1 O at 0.97 to 0.98 Å, facing 1 O at 1.83 to 1.88 Å (O–H···O 154 to 170°)", "C": "2 O at 1.25 and 1.26 Å (127° apart) and 1 C at 1.53 Å", "O1": "1 C at 1.26 Å and 1 Lu at 2.29 Å", "O2": "1 C at 1.25 Å, 1 Lu at 2.34 Å and 1 K at 2.74 Å", "O3": "2 H at 0.97 and 0.98 Å (106° apart) and 1 K at 2.88 Å"}, "lowest_mixture_of_other_formulas": [{"formula": "H2O", "space_group": "R-3", "share_of_atoms": 0.462, "formation_energy_eV_per_atom": -1.067, "structure_is_from": "the Materials Project"}, {"formula": "KLu(CO3)2", "space_group": "C2/c", "share_of_atoms": 0.385, "formation_energy_eV_per_atom": -2.336, "structure_is_from": "the Materials Project"}, {"formula": "CO2", "space_group": "Pa-3", "share_of_atoms": 0.115, "formation_energy_eV_per_atom": -1.384, "structure_is_from": "the Materials Project"}, {"formula": "C", "share_of_atoms": 0.038}], "energy_above_that_mixture_meV_per_atom": 31}, "measured": ["Measured at an unlisted temperature: a = 11.334 Å and c = 8.912 Å (Zhang et al., Acta Crystallographica E, 2011; COD 2232402). The relaxed volume is 4.0% smaller. In the measured cell, the relaxed fractional coordinates put every atom but H within 0.06 Å of its measured place, and every H within 0.17 Å. A measured place of H is often rough, above all where it was found with X-rays, which hardly see H and put it too near the atom that it is bonded to.", "Measured: volume 11.01 Å³/atom (293 K, diffraction)."], "structure": {"origin_choice": 2, "cell": {"a": 11.264, "c": 8.66}, "sites": [["K", "4a", 0, 0.25, 0.125], ["Lu", "4b", 0, 0.25, 0.625], ["H", "16f", 0.0912, 0.006, 0.8632], ["H", "16f", 0.1684, 0.4991, -0.0125], ["C", "16f", 0.0041, 0.4763, 0.4172], ["O", "16f", 0.004, 0.053, 0.6887], ["O", "16f", 0.0107, 0.3665, 0.4022], ["O", "16f", 0.1478, 0.4561, 0.0822]], "relaxed_in": "r²SCAN+rVV10", "before_relaxation": {"source": "a measured one from the Crystallography Open Database", "space_group": "I4_1/a", "origin_choice": 2, "cell": {"a": 11.334, "c": 8.912}, "sites": [["K", "4a", 0, 0.25, 0.125], ["Lu", "4b", 0, 0.25, 0.625], ["H", "16f", 0.1019, 0.006, 0.8698], ["H", "16f", 0.1644, 0.4894, 0.0005], ["C", "16f", 0.0028, 0.4761, 0.4197], ["O", "16f", 0.0037, 0.0525, 0.6842], ["O", "16f", 0.0074, 0.3671, 0.4062], ["O", "16f", 0.1436, 0.4565, 0.0821]]}}, "notes_on_the_results": {"notes": ["The formation energy is relative to bcc K, hcp Lu (ferromagnetic in r²SCAN+rVV10, unlike the real metal; the moments lower that metal by about 25 meV per Lu atom), H₂ molecules, graphite and O₂ molecules.", "The relaxed crystal is itself among the listed phases, one from the Materials Project, and the Materials Project or the COD lists a sample in its space group.", "No moments survive from a start with parallel spins.", "The band gap is direct, at Γ. The valence bands are as high at a point near k = (0, 0, 0.35), to within 0.01 eV. Here k is in the reciprocal axes of the conventional cell."]}, "run_times": {"relaxation_and_ground_state": ["The learned potential PET-MAD, first guess at the structure, which DFT may not use (52 atoms): 16 s on 4 vCPUs (AMD EPYC).", "r²SCAN+rVV10 single point, 2 runs (52 atoms): 14 s (3×3×3 k-mesh, spin-polarised) and 15 s (96 k-points) on 16 vCPUs (AMD EPYC).", "r²SCAN+rVV10 relaxation (52 atoms, 3×3×3 k-mesh, 7 steps): 17 s on 16 vCPUs (AMD EPYC).", "r²SCAN+rVV10 single point with band energies, 2 runs (52 atoms, 3×3×3 k-mesh): 10 s (bands at 9 k-points) and 18 s (bands at 28 k-points) on 16 vCPUs (AMD EPYC).", "Together these used 21 vCPU-minutes."]}}